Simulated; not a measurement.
{"formula": "C16H12N2O2", "space_group": "P2_1/c", "property": "spin–orbit splittings at the band edges", "method": {"name": "r²SCAN with spin–orbit coupling", "program": "dft", "known_error": "In our tests on 11 semiconductors with no atom heavier than tellurium, r²SCAN's split-off energies were typically 5% under the measured ones (in Carrier and Wei, arXiv:cond-mat/0403409), while its gaps are usually too narrow, and its spin splittings have had only one test against measurement (Sakano et al., arXiv:1205.3005)."}, "notes": ["The bands, and so the gap, were made self-consistent with spin–orbit coupling, with no atom moved.", "The crystal has an inversion, which with time reversal keeps every level twofold, so no band's spins are split.", "Coordinates of k are in the reciprocal axes of the conventional cell.", "The remaining notes are on the crystal's structure and ground state.", "In a crystal of molecules, the gap in r²SCAN+rVV10 was typically 35 to 45% narrower than by G₀W₀ in our tests."], "values": {"r²SCAN_gap_without_the_coupling_eV": 2.06, "r²SCAN_gap_with_the_coupling_eV": 2.06, "valence_top_at": "Γ", "conduction_bottom_at": "zone-boundary point k = (0.5, 0.5, 0)", "valence_spin_splitting_meV": 0, "valence_spin_splitting_coefficient_α_eV_Å": 0, "conduction_spin_splitting_meV": 0, "conduction_spin_splitting_coefficient_α_eV_Å": 0}, "structure": {"cell": {"a": 5.859, "b": 3.71, "c": 26.453, "beta": 98.76}, "sites": [["C", "4e", 0.0044, 0.1406, 0.1411], ["C", "4e", 0.0669, 0.0978, 0.0501], ["C", "4e", 0.0769, 0.2659, 0.6915], ["C", "4e", 0.1423, 0.0796, 0.9665], ["C", "4e", 0.143, 0.2033, 0.1031], ["C", "4e", 0.2934, 0.1083, 0.7055], ["C", "4e", 0.3608, 0.1301, 0.618], ["C", "4e", 0.4345, 0.0423, 0.6692], ["H", "4e", 0.034, 0.6842, 0.28], ["H", "4e", 0.1635, 0.5167, 0.3692], ["H", "4e", 0.2603, 0.1512, 0.9405], ["H", "4e", 0.3525, 0.0335, 0.745], ["H", "4e", 0.421, 0.1357, 0.5497], ["H", "4e", 0.3974, 0.0829, 0.3209], ["O", "4e", 0.502, 0.0493, 0.584], ["N", "4e", 0.2056, 0.1728, 0.015]], "relaxed_in": "r²SCAN+rVV10", "starting_structure": "a measured one from the Crystallography Open Database"}, "ground_state": {"method": "r²SCAN+rVV10", "program": "dft", "energy_above_hull_meV_per_atom": 205, "magnetic_order": "none"}, "notes_on_the_results": {"notes": ["Without the coupling, neither edge is a threefold level that lies clear of the other bands, so no split-off energy is given.", "The remaining notes are on the crystal's structure and ground state.", "Its volume ends 7% smaller than in the measured structure from which it began. The calculation leaves out thermal and zero-point expansion."]}, "run_times": {"this_property": ["r²SCAN single point, 2 runs (64 atoms): 8 s (24 k-points) and 34 s (70 k-points) on 16 vCPUs (Intel Xeon).", "r²SCAN single point with band energies, 3 runs (64 atoms, 24 k-points): from 10 s (bands at 11 k-points) to 17 s (bands at 33 k-points) on 16 vCPUs (Intel Xeon), summing to 44 s.", "r²SCAN+SOC single point with band energies (64 atoms, 24 k-points, with a search for the band edges over many further k-points): 27 s on 16 vCPUs (Intel Xeon).", "Together these used 30 vCPU-minutes."]}}